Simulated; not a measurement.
{"step": "Ge–H + H₂O → Ge–OH + H₂", "site": "a dangling bond on Ge, backed by two Si and one Ge", "place": "0.9 Å into the Si₀.₂₅Ge₀.₇₅ from interface 1, relaxed Si₀.₂₅Ge₀.₇₅(001) under SiO₂", "stack": "SiO₂ on relaxed Si₀.₂₅Ge₀.₇₅(001)", "series": ["a molecule that takes the H off one passivated site (at H106, a dangling bond on Ge, backed by two Si and one Ge) in a stack of SiO₂ on relaxed Si₀.₂₅Ge₀.₇₅(001), by the molecule", "the step X–H + H₂O → X–OH + H₂ (X is the site's own atom), at the dangling bonds in a stack of SiO₂ on relaxed Si₀.₂₅Ge₀.₇₅(001)", "X–H + H₂O → X–OH + H₂ (X is the site's own atom), at the dangling bond that H106 leaves in a stack of SiO₂ on relaxed Si₀.₇₅Ge₀.₂₅(001), and in stacks of the same bonding, by the channel's share of Ge"], "model": "The clean cell has 212 atoms and is 11.2 × 11.2 Å in the plane. It repeats 18 Å of Si₀.₂₅Ge₀.₇₅ and 12 Å of amorphous SiO₂, with no vacuum. In the plane the Si₀.₂₅Ge₀.₇₅ has r²SCAN's lattice constant (a = 5.611 Å). The alloy is ordered, but its atoms that bond to the film's anions are all Si, and those that bear H are Ge. Its band edges are those of a 16-atom cell of another order, which in r²SCAN lay within 0.06 eV (about 10% of the gap) of the mean of six random 64-atom ones. The film is one small, fully bonded network of about 2.2 g/cm³, which stands in for the glass. The channel's atoms with one, two and three bonds to O number 5, 2 and 1 at interface 1, and 4, 3 and 2 at interface 2. The cell has the bonds of a model of SiO₂ on relaxed Si₀.₅Ge₀.₅(001). That is one of 48 networks that were annealed by switching bonds under a model of springs, with four H atoms on chosen sorts of site. The learned potential PET-MAD relaxed the lowest, and r²SCAN chose among eight for a low energy, a clean gap, a small field in the channel and a usual density. The cell was aged until 47 anneals and pushes with PET-MAD proposed nothing that r²SCAN put 0.01 eV lower. r²SCAN then relaxed its atoms and its period. A real interface has many local structures, and this is only one. The alloy's order has two planes of pure Ge and two of half Ge in turn, which a trend with depth will follow.", "method": "Plane-wave PAW DFT in our DFT code, with waves that fade out about a cutoff of 510 eV and end at 561, the one k-point (¼, ¼, ¼) and 0.01 eV of Gaussian smearing. A model of springs sketched routes for this step, with its possible partners and the sides from which they meet. A learned potential followed those, and proposed 4 routes. The meta-GGA r²SCAN took a single point at each one's top, and relaxed the ends of each, with all atoms free in a fixed lattice. It ran a climbing-image nudged elastic band of five inner images on 3 of them, and the one with about the lowest top is given, with a preference for the named bonds and for low ends. The screened hybrid HSE06 then relaxed that route's ends and band again. The values in the double range-separated hybrid HISS are single points on HSE06's structures. The values in r²SCAN+rVV10 and the GGA RPBE are single points on r²SCAN's structures. The periodic images of each stage's fitted dipole are removed by this study's own model of layered dielectrics. Every functional's start, top and end were solved with a search for lower electronic states. This is one step at one site of one model, and another mechanism can be lower. The energies have no vibrations, tunnelling or temperature.", "known_errors": "Against 10 measured activation energies of H₂'s reaction with dangling bonds and of the H's loss, with zero-point terms, HSE06 was 0.35 eV off on average (16% of their size). That missed our marks, but beat predicting no change between like cases. The others' mean misses were: HISS 0.36 eV (17%), r²SCAN 0.39 eV (18%). At the Si and Ge of a channel, its barriers counted from H₂ in the gas were on average 0.33 eV too low (21%), and its energies to free an H atom 0.48 eV too high (18%). Some of the measured barriers count from H₂ dissolved in the oxide, which could move that first error by 0.1 eV (6%) either way. Those are all in Si, SiGe, SiC or SiO₂, and no other material's, passivant's or step's energy was checked. In 162 cases drawn at random, a wider search from another seed found a top over 0.1 eV lower in r²SCAN for 11, by up to 1.05 eV (65% of its barrier). In 124 cases, VASP's r²SCAN barrier on the same structures differed by 0.01 eV on average (0.9%).", "notes": ["In r²SCAN the program warned that an end may lie above its minimum, which would make the barrier from it too low.", "In r²SCAN another route's start, with the reactants placed otherwise, lies 0.12 eV under this one's, so the barrier from there is that much higher.", "In r²SCAN another route's end, with the products placed otherwise, lies 0.76 eV under this one's, so the barrier from there is that much higher."], "conventions": "The reaction energy is the end's less the start's. Each is this route's own local minimum, with the reactants or the products side by side, and their lowest form can lie well under it. Atoms keep their numbers in the clean stack, but for added ones and the site's own H, which follow those, and z runs across the layers. Each near atom is given in one periodic image, so a bond may cross the cell's edge. An IAO charge is an atom's charge in our DFT code's intrinsic atomic orbitals.", "bonds_in_HSE06": {"broken": ["Ge102–H213", "O214–H216"], "formed": ["Ge102–O214", "H213–H216"]}, "barrier_eV": {"HSE06": 1.85, "HISS": 2.12, "r²SCAN": 1.81, "r²SCAN+rVV10": 1.78, "RPBE": 1.58}, "reverse_barrier_eV": {"HSE06": 0.95, "HISS": 1.17, "r²SCAN": 0.97, "r²SCAN+rVV10": 0.95, "RPBE": 0.74}, "reaction_energy_eV": {"HSE06": 0.9, "HISS": 0.95, "r²SCAN": 0.84, "r²SCAN+rVV10": 0.83, "RPBE": 0.83}, "eV over the neutral passivated site alone and H₂O in the gas": {"start": {"HSE06": 0.01, "HISS": -0.06, "r²SCAN": -0.19, "r²SCAN+rVV10": -0.38, "RPBE": 0.37}, "top": {"HSE06": 1.85, "HISS": 2.06, "r²SCAN": 1.62, "r²SCAN+rVV10": 1.39, "RPBE": 1.95}, "end": {"HSE06": 0.91, "HISS": 0.89, "r²SCAN": 0.65, "r²SCAN+rVV10": 0.44, "RPBE": 1.21}}, "agreement_of_the_functionals": {"spread_of_the_barrier": "0.54 eV, or 29% of HSE06's barrier", "all_give_the_reaction_energy_one_sign": true}, "paths": {"HSE06": {"distance_along_it_angstrom": [0.0, 1.48, 2.79, 3.97, 5.16, 6.22, 7.26], "uncorrected_energy_eV": [0.0, 0.25, 0.74, 1.85, 1.62, 1.34, 0.9], "lengths_angstrom": {"Ge102–H213": [1.54, 1.54, 1.55, 2.28, 3.04, 3.1, 3.0], "Ge102–O214": [3.4, 2.99, 2.5, 2.15, 2.03, 1.85, 1.81], "H213–H216": [2.49, 2.15, 2.13, 2.16, 1.72, 0.85, 0.75], "O214–H216": [0.96, 0.96, 0.96, 0.97, 0.98, 1.39, 1.94]}}, "r²SCAN": {"distance_along_it_angstrom": [0.0, 1.74, 3.45, 5.24, 6.94, 8.6, 10.12], "uncorrected_energy_eV": [0.0, -0.03, 0.0, 0.34, 1.82, 1.54, 0.84], "lengths_angstrom": {"Ge102–H213": [1.54, 1.54, 1.54, 1.54, 2.39, 3.14, 2.99], "Ge102–O214": [3.44, 4.04, 3.47, 2.9, 2.2, 2.01, 1.82], "H213–H216": [2.45, 3.5, 2.46, 2.13, 2.19, 1.45, 0.75], "O214–H216": [0.96, 0.96, 0.96, 0.96, 0.97, 1.0, 1.96]}}}, "hydrogen's_vibrations_in_r²SCAN": {"moving_atoms_with_all_others_held": ["H213", "H216"], "harmonic_modes_per_cm": {"start": [380, 592, 656, 1152, 2034, 3688], "top": [400, 454, 822, 1010, 1163, 3541], "end": [379, 511, 654, 664, 684, 4252]}, "note": "The top's unstable mode needs atoms that are held here, so it isn't among these, and the top's zero-point term keeps a mode too many.", "zero_point_energy_to_add_eV": {"barrier": {"H": -0.069, "D": -0.049}, "reverse_barrier": {"H": 0.015, "D": 0.011}, "reaction_energy": {"H": -0.084, "D": -0.06}}}, "rates": {"about": "Estimates as (kT/h) exp(−barrier/kT), with any zero-point term above, and with no entropy or tunnelling. They are for atoms that already lie as at that end, so the supply of a reactant isn't in them. A barrier under 0.15 eV has none, nor has a path with no top between its ends, or an end that is held or that lies over a dip. The isotope ratio is from the harmonic partition functions of the modes above. An error of 0.1 eV is a factor of 18 at 125 °C, and of 6 at 400 °C.", "forward at 125 °C": {"log10_per_second": {"HSE06": -9.6, "HISS": -13.0, "r²SCAN": -9.1, "r²SCAN+rVV10": -8.7, "RPBE": -6.2}, "spread_in_decades": 6.8, "rate_over_that_with_D_for_every_moving_H": 1.7}, "forward at 400 °C": {"log10_per_second": {"HSE06": -0.2, "HISS": -2.2, "r²SCAN": 0.1, "r²SCAN+rVV10": 0.3, "RPBE": 1.8}, "spread_in_decades": 4.0, "rate_over_that_with_D_for_every_moving_H": 1.3}, "reverse at 125 °C": {"log10_per_second": {"HSE06": 0.7, "HISS": -2.1, "r²SCAN": 0.5, "r²SCAN+rVV10": 0.7, "RPBE": 3.4}, "spread_in_decades": 5.5, "rate_over_that_with_D_for_every_moving_H": 1.0}, "reverse at 400 °C": {"log10_per_second": {"HSE06": 5.9, "HISS": 4.3, "r²SCAN": 5.8, "r²SCAN+rVV10": 5.9, "RPBE": 7.5}, "spread_in_decades": 3.2, "rate_over_that_with_D_for_every_moving_H": 1.1}}, "electrons_in_HSE06": {"gap of Si₀.₂₅Ge₀.₇₅, eV": 0.83, "start": {"iao_charges": {"H213": -0.06, "O214": -0.78, "H215": 0.39, "H216": 0.39, "Ge102": -0.03}}, "top": {"iao_charges": {"H213": -0.2, "O214": -0.68, "H215": 0.4, "H216": 0.4, "Ge102": 0.2}, "localised orbitals over the valence edge of Si₀.₂₅Ge₀.₇₅": [{"eV": 1.17, "spin": "both", "filling": 0.0, "largest_shares": {"Ge102": 0.13, "Si94": 0.05, "Ge91": 0.05, "H213": 0.04}}]}, "end": {"iao_charges": {"H213": -0.03, "O214": -0.79, "H215": 0.4, "H216": 0.05, "Ge102": 0.34}}}, "ends_in_HSE06": {"start": [{"atom": "H213", "bonds_angstrom": {"Ge102": 1.539}}, {"atom": "O214", "bonds_angstrom": {"H216": 0.96, "H215": 0.961}, "bond_angles_degrees": [104.0]}, {"atom": "H215", "bonds_angstrom": {"O214": 0.961}}, {"atom": "H216", "bonds_angstrom": {"O214": 0.96}}, {"atom": "Ge102", "bonds_angstrom": {"H213": 1.539, "Si105": 2.395, "Si94": 2.413, "Ge91": 2.488}, "bond_angles_degrees": [103.2, 104.1, 105.9, 108.6, 116.9, 117.1]}], "end": [{"atom": "H213", "bonds_angstrom": {"H216": 0.75}}, {"atom": "O214", "bonds_angstrom": {"H215": 0.96, "Ge102": 1.811}, "bond_angles_degrees": [113.6]}, {"atom": "H215", "bonds_angstrom": {"O214": 0.96}}, {"atom": "H216", "bonds_angstrom": {"H213": 0.75}}, {"atom": "Ge102", "bonds_angstrom": {"O214": 1.811, "Si105": 2.406, "Si94": 2.411, "Ge91": 2.538}, "bond_angles_degrees": [97.1, 105.0, 108.0, 110.4, 114.5, 121.6]}]}, "near_atoms_in_HSE06_angstrom": {"start": {"H216": [-0.31, 0.54, 1.28], "O214": [-1.17, 0.67, 1.69], "H215": [-1.64, -0.15, 1.51], "O155": [1.83, 0.34, 0.76], "H213": [-0.68, 0.41, -1.17], "O195": [1.41, -1.9, -0.27], "O158": [0.56, 2.55, 0.51], "Ge102": [-1.73, 1.47, -1.57], "Si117": [2.48, -1.12, 0.66], "Si133": [2.02, 1.93, 0.69], "O178": [-1.72, -2.14, 1.46], "Si97": [1.61, -1.86, -1.93], "Si90": [2.46, 0.15, -3.0], "O189": [2.99, 2.35, -0.53], "O212": [-3.23, -1.82, -0.73], "Si105": [-2.73, 2.72, 0.21], "Si141": [-2.66, -2.9, 0.34], "Si127": [-1.1, -2.51, 2.93], "Ge89": [-0.34, -2.6, -3.1], "Si113": [-0.08, 3.98, 0.93], "O188": [2.56, 2.38, 2.13], "O209": [-1.68, 3.82, 0.77], "O150": [-3.57, 2.12, 1.46], "Ge91": [-0.42, 3.1, -2.9], "Si98": [3.88, 1.55, -1.69], "Si94": [-3.22, 0.28, -3.05], "O205": [-1.78, -1.55, 4.02], "Ge81": [1.02, 1.62, -4.31], "O174": [-0.61, 2.7, 4.37], "O143": [-3.81, 3.53, -0.7], "Si99": [0.39, 5.12, -1.77]}, "top, those over 0.1 Å from the start": {"H216": [0.0, 0.0, 0.0], "O214": [-0.92, -0.11, -0.29], "H215": [-1.41, -0.55, 0.42], "H213": [0.57, 0.81, -1.91], "O195": [1.43, -1.99, -0.2], "O158": [0.51, 2.5, 0.69], "Ge102": [-1.58, 1.49, -1.58], "Si133": [1.99, 1.89, 0.8], "Si90": [2.04, 0.27, -2.74], "O189": [2.96, 2.38, -0.39], "O188": [2.59, 2.28, 2.23], "Si98": [3.73, 1.57, -1.64], "Ge81": [0.99, 1.69, -4.4]}, "end, those over 0.1 Å from the start": {"H216": [0.76, 1.01, -1.34], "O214": [-0.89, 0.03, -1.01], "H215": [-0.74, 0.01, -0.06], "O155": [1.85, 0.3, 0.91], "H213": [1.13, 1.64, -1.53], "O158": [0.5, 2.49, 0.7], "Ge102": [-1.87, 1.45, -1.56], "Si133": [1.99, 1.88, 0.8], "O189": [2.97, 2.32, -0.41], "O205": [-1.72, -1.48, 3.98]}}, "other_routes_in_r²SCAN": ["Its top lies 0.18 eV over the given one's.", "Its top lies 0.19 eV over the given one's."], "run_times": ["r²SCAN relaxation in our DFT code (212 atoms): 55 s on 16 vCPUs (AMD EPYC).", "r²SCAN single point with a search for lower states in our DFT code, 4 runs (212 to 215 atoms): 140 to 520 s each on 16 vCPUs (AMD EPYC, Intel Xeon).", "sketches of the reaction's routes from a model of springs: 4 s on 2 vCPUs (AMD EPYC).", "searches for saddles and their ends with a learned potential, and not DFT (215 atoms): 149 s on one shared H100.", "r²SCAN single point in our DFT code, 4 runs (215 atoms): 75 to 128 s each on 16 vCPUs (AMD EPYC, Intel Xeon, Intel Xeon 6975P-C).", "r²SCAN relaxation of a reaction's end in our DFT code, 8 runs (215 atoms): 108 to 618 s each on 16 vCPUs (AMD EPYC, AMD EPYC 9755, Intel Xeon, Intel Xeon 6975P-C).", "r²SCAN elastic band in our DFT code, 3 runs (215 atoms): 1,209 to 2,050 s each on 16 vCPUs (AMD EPYC, AMD EPYC 9755, Intel Xeon).", "HSE06 relaxation in our DFT code (212 atoms): 328 s on 16 vCPUs (AMD EPYC).", "HSE06 single point with a search for lower states in our DFT code (212 atoms): 38 s on one H200.", "HSE06 relaxation of a reaction's end in our DFT code, 2 runs (215 atoms): 434 to 486 s each on 16 vCPUs (AMD EPYC, Intel Xeon).", "HSE06 elastic band in our DFT code (215 atoms): 3,581 s on 32 vCPUs (Intel Xeon).", "HSE06 single point with a search for lower states in our DFT code, 3 runs (215 atoms): 689 to 2,345 s each on 32 vCPUs (AMD EPYC, Intel Xeon).", "HISS single point with a search for lower states in our DFT code, 3 runs (215 atoms): 710 to 736 s each on 32 vCPUs (AMD EPYC).", "HISS single point with a search for lower states in our DFT code (212 atoms): 64 s on one H100.", "RPBE single point with a search for lower states in our DFT code, 4 runs (212 to 215 atoms): 89 to 153 s each on 16 vCPUs (AMD EPYC).", "r²SCAN+rVV10 single point with a search for lower states in our DFT code, 4 runs (212 to 215 atoms): 110 to 164 s each on 16 vCPUs (AMD EPYC).", "r²SCAN displacements of hydrogen in our DFT code, 3 runs (215 atoms): 370 to 462 s each on 16 vCPUs (AMD EPYC, Intel Xeon)."]}